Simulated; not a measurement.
{"formula": "LiTlPaCl6", "space_group": "P-31c", "property": "relaxed structure and formation energy", "method": {"name": "r²SCAN+rVV10", "program": "dft", "known_error": "On compounds of Pa to Cm in our tests, with or without rVV10, it missed over 50 measured formation enthalpies by 0.07 to 0.08 eV per atom and 147 volumes by 2.2% on average. Its competing phases and elements may have used any of our builds. Put on one zero, their energies agreed within 0.13 meV per atom in nine of ten, but about one magnetic run in fifty ended in another state."}, "notes": ["A learned potential took the relaxation's first steps, and DFT finished it. No distortion of lower symmetry was looked for, except any that an order of spins or orbitals brings, so the crystal may be unstable against one.", "The values with spin–orbit coupling rest on a further run, with no atom moved and the spins started along c. All the others leave it out. With Pa to Cm we haven't tested the coupling's effect on the formation energy against measurement, and it can differ much between functionals and between programs.", "The hull is built from a list of measured and predicted phases of these elements, in the same method. Most of those were relaxed by a learned potential and then loosely by DFT, which in a few left the potential's cell as it was.", "In our tests the cohesive energies of Th to Cm missed by up to 1 eV per atom.", "Without spin–orbit coupling, which lowers free atoms of Tl, Pb, Bi and Po, the cohesive energy is too high.", "The formation energy is relative to bcc Li, hcp Tl, tetragonal Pa and Cl₂ molecules.", "Our list of phases has no other structure of this formula, so none was compared.", "Few compounds of Pa have been made, so a missing competing phase is likelier than usual.", "A partly filled 5f shell has several states in r²SCAN, and a calculation can end in one that is up to 0.1 eV per atom above the lowest, with another gap and another ranking of the magnetic orders.", "The moments on protactinium are the spins alone, without the orbital moment, which opposes the spin and is usually as large or larger. The real moments on protactinium, and their order, may be quite different, or they may vanish.", "Protactinium has no stable isotope, so this crystal is radioactive.", "With spin–orbit coupling a gap in r²SCAN+rVV10 is usually too narrow, so it needn't be nearer the real one than the gap without.", "r²SCAN+rVV10 can choose the wrong magnetic order, or give one to a crystal that really has none."], "caution": "Some of these results are doubtful; see the notes after them.", "values": {"formation_energy_eV_per_atom": -2.01, "energy_above_hull_meV_per_atom": 23, "cohesive_energy_eV_per_atom": 4.09, "band_gap_eV": 1.31, "gap_is_direct": true, "least_direct_gap_eV": 1.31, "density_g_per_cm3": 4.03, "volume_Å3_per_atom": 29.99, "magnetic_order": "ferromagnetic", "kind_of_order_is_decided_in_this_method": false, "net_moment_μB_per_formula_unit": 1.0, "formation_energy_with_spin_orbit_eV_per_atom": -1.987, "band_gap_with_spin_orbit_eV": 1.02, "dimensions_of_bonding": 3, "is_polar": false, "nearest_neighbours_Å": {"Li–Cl": 2.58, "Pa–Cl": 2.65, "Tl–Cl": 3.15}, "neighbours": {"Li": "6 Cl at 2.58 Å [LiCl₆ octahedron, angles 85 to 97°]", "Tl": "6 Cl at 3.15 Å [TlCl₆ octahedron]", "Pa": "6 Cl at 2.65 Å [PaCl₆ octahedron, angles 82 to 97°]", "Cl": "1 Li at 2.58 Å, 1 Pa at 2.65 Å and 1 Tl at 3.15 Å"}, "shortest_distances_of_other_pairs_Å": {"Li–Pa": 3.9}, "lowest_mixture_of_other_formulas": [{"formula": "Tl2PaCl6", "space_group": "P2_1/c", "share_of_atoms": 0.5, "formation_energy_eV_per_atom": -1.845, "structure_is_from": "Alexandria"}, {"formula": "PaCl4", "space_group": "I4_1/amd", "share_of_atoms": 0.278, "formation_energy_eV_per_atom": -2.295, "structure_is_from": "the Materials Project"}, {"formula": "LiCl", "space_group": "Fm-3m", "share_of_atoms": 0.222, "formation_energy_eV_per_atom": -2.126, "structure_is_from": "the Materials Project"}], "energy_above_that_mixture_meV_per_atom": 23}, "structure": {"cell": {"a": 6.762, "c": 13.63}, "sites": [["Li", "2c", "1/3", "2/3", 0.25], ["Tl", "2b", 0, 0, 0], ["Pa", "2d", "2/3", "1/3", 0.25], ["Cl", "12i", 0.0085, 0.3743, 0.1398]], "relaxed_in": "r²SCAN+rVV10", "before_relaxation": {"source": "a calculated one from the Alexandria database", "space_group": "P-31c", "cell": {"a": 6.868, "c": 14.272}, "sites": [["Li", "2c", "1/3", "2/3", 0.25], ["Tl", "2b", 0, 0, 0], ["Pa", "2d", "2/3", "1/3", 0.25], ["Cl", "12i", 0.003, 0.3696, 0.1447]]}}, "notes_on_the_results": {"notes": ["The lowest orders that were compared lie within 1 meV per magnetic atom of each other, so in this method the crystal would order only below about 10 K, if at all, unless other pairs of spins couple more strongly.", "Through its 6 Cl, Li shares edges with 3 Pa, and corners with 6 Tl. Through its 6 Cl, Tl shares corners with 6 Li and 6 Pa. Through its 6 Cl, Pa shares edges with 3 Li, and corners with 6 Tl.", "The magnetic order is undecided, since the lowest states are too close to rank with confidence.", "The band gap is direct, at a point near k = (0.33, 0.28, 0.33). Both edges of the gap belong to the majority spin. The valence bands are as high at Γ, to within 0.01 eV. r²SCAN puts the filled 5f levels of protactinium too high and the empty ones too low, so the real gap may be much wider than r²SCAN's, as it was by 1.5 to 2 eV in our tests of three dioxides. Here k is in the reciprocal axes of the conventional cell."]}, "run_times": {"relaxation_and_ground_state": ["The learned potential PET-MAD, first guess at the structure, which DFT may not use (18 atoms): 12 s on 4 vCPUs (AMD EPYC).", "r²SCAN+rVV10 single point, 4 runs (18 atoms, 32 k-points): from 22 s (light settings) to 42 s (spin-polarised) on 4 vCPUs (Intel Xeon), summing to 1.9 min.", "r²SCAN+rVV10 single point, 4 runs (36 atoms, 16 k-points, spin-polarised, light settings): 14 to 33 s each on 16 vCPUs (Intel Xeon), summing to 99 s.", "r²SCAN+rVV10 relaxation, 3 runs (18 atoms, spin-polarised): from 16 s (75 k-points, 2 steps) to 43 s (32 k-points, 7 steps) on 16 vCPUs (Intel Xeon), summing to 84 s.", "r²SCAN+rVV10 single point with band energies, 3 runs (18 atoms, spin-polarised): from 10 s (12 k-points, bands at 13 k-points) to 26 s (75 k-points, bands at 29 k-points) on 16 vCPUs (Intel Xeon), summing to 47 s.", "r²SCAN+rVV10+SOC single point with band energies, 2 runs (18 atoms, 12 k-points): 33 s (with a search for the band edges over many further k-points) and 50 s (bands at 13 k-points) on 16 vCPUs (Intel Xeon).", "Together these used 92 vCPU-minutes."]}}